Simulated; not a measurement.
{"formula": "CuMnSnS4", "space_group": "Imma", "property": "plasma frequency and Fermi velocity", "method": {"name": "r²SCAN", "program": "The DFT code and BoltzTraP2 26.3.1", "known_error": "In our tests on 28 metals, its plasma frequencies missed the measured ones by 13% in the median and were mostly too high, most of all in the magnets Fe and FeSn, at 1.7 and 2.6 times the measured."}, "notes": ["BoltzTraP2 interpolated the bands from 865 irreducible k-points. The sums over the Fermi surface are at 300 K, without spin–orbit coupling. The plasma frequency is Drude's, unscreened. All electrons are taken to have one mean free path λ, which isn't calculated. Correlations that make electrons heavier are left out.", "These are the figures of the magnetic order that is given, and can change much with that order.", "The remaining notes are on the crystal's structure and ground state.", "Without a U, r²SCAN can turn an insulating sulfide or selenide with moments into a metal, as r²SCAN did GaV₄S₈ in our tests, though most such metals had no gap in HSE06 either.", "r²SCAN can give a metal moments that are too large, or that the real one lacks, and can choose the wrong order."], "values": {"plasma_frequency_eV": 1.81, "rms_fermi_velocity_1e5_m_per_s": 2.92, "resistivity_times_mean_free_path_1e-16_ohm_m2": 46.4, "lowest_plasma_frequency_eV": 1.54, "highest_plasma_frequency_eV": 2.02, "resistivity_times_mean_free_path_along_best_axis_1e-16_ohm_m2": 37.7, "resistivity_times_mean_free_path_along_worst_axis_1e-16_ohm_m2": 63.3, "spin_polarisation_of_current_percent": 100}, "structure": {"cell": {"a": 7.166, "b": 7.311, "c": 10.295}, "sites": [["Cu", "4e", 0, 0.25, 0.6369], ["Mn", "4c", 0.25, 0.25, 0.25], ["Sn", "4a", 0, 0, 0], ["S", "8h", 0, 0.0164, 0.248], ["S", "8i", 0.2494, 0.25, 0.4942]], "relaxed_in": "r²SCAN", "starting_structure": "a calculated one from the Alexandria database"}, "ground_state": {"method": "r²SCAN", "program": "dft", "energy_above_hull_meV_per_atom": 3, "magnetic_order": "ferromagnetic"}, "notes_on_the_results": {"notes": ["The plasma frequency is 2.02 eV along b, 1.82 along c and 1.54 along a, with a root mean square of 1.81.", "The resistivity times λ is 37.7 × 10⁻¹⁶ Ω m² along b, 44.8 along c and 63.3 along a, with a harmonic mean of 46.4.", "The mean plasma frequency is 1.80 eV for the majority spin and 0.07 eV for the minority spin, which add in squares. In these sums the two spins have 0.28 and 0.00 states per eV and atom. With one relaxation time, the current's spin polarisation is 100%, in favour of the majority spin."]}, "run_times": {"this_property": ["r²SCAN single point with band energies, 8 runs (14 atoms, 7×7×7 k-mesh, spin-polarised): from 27 s (bands at 58 k-points) to 54 s (bands at 432 k-points) on 16 vCPUs (AMD EPYC), summing to 5.8 min.", "BoltzTraP2, band interpolation and Boltzmann transport, 4 runs (14 atoms, 9 bands): from 4 s (58 irreducible k-points) to 7 s (865 irreducible k-points) on 4 vCPUs (AMD EPYC), summing to 20 s.", "Together these used 94 vCPU-minutes."]}}